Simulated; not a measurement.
{"formula": "MgHfZnGa", "space_group": "Pmmm", "property": "plasma frequency and Fermi velocity", "method": {"name": "r²SCAN", "program": "The DFT code and BoltzTraP2 26.3.1", "known_error": "In our tests on 28 metals, its plasma frequencies missed the measured ones by 13% in the median and were mostly too high, most of all in the magnets Fe and FeSn, at 1.7 and 2.6 times the measured."}, "notes": ["BoltzTraP2 interpolated the bands from 468 irreducible k-points. The sums over the Fermi surface are at 300 K, without spin–orbit coupling. The plasma frequency is Drude's, unscreened. All electrons are taken to have one mean free path λ, which isn't calculated. Correlations that make electrons heavier are left out."], "structure": {"cell": {"a": 3.888, "b": 4.146, "c": 4.3}, "sites": [["Mg", "1a", 0, 0, 0], ["Hf", "1g", 0, 0.5, 0.5], ["Zn", "1f", 0.5, 0.5, 0], ["Ga", "1d", 0.5, 0, 0.5]], "relaxed_in": "r²SCAN", "starting_structure": "a calculated one from the Alexandria database"}, "values": {"plasma_frequency_eV": 4.92, "rms_fermi_velocity_1e5_m_per_s": 7.27, "resistivity_times_mean_free_path_1e-16_ohm_m2": 15.9, "lowest_plasma_frequency_eV": 4.37, "highest_plasma_frequency_eV": 5.46, "resistivity_times_mean_free_path_along_best_axis_1e-16_ohm_m2": 13.1, "resistivity_times_mean_free_path_along_worst_axis_1e-16_ohm_m2": 19.6}, "ground_state": {"method": "r²SCAN", "program": "dft", "energy_above_hull_meV_per_atom": 57, "magnetic_order": "none"}, "notes_on_the_results": {"notes": ["The plasma frequency is 5.46 eV along a, 4.88 along b and 4.37 along c, with a root mean square of 4.92. On their own k-mesh, these sums have 0.30 states per eV and atom at the Fermi level.", "The resistivity times λ is 13.1 × 10⁻¹⁶ Ω m² along a, 16.3 along b and 19.6 along c, with a harmonic mean of 15.9."]}, "run_times": {"this_property": ["r²SCAN single point with band energies, 3 runs (4 atoms, 640 k-points): from 10 s (bands at 180 k-points) to 15 s (bands at 320 k-points) on 4 vCPUs (AMD EPYC), summing to 38 s.", "BoltzTraP2, band interpolation and Boltzmann transport, 2 runs (4 atoms, 3 bands): 8 s (468 irreducible k-points) and 9 s (180 irreducible k-points) on 4 vCPUs.", "Together these used 3.7 vCPU-minutes."]}}